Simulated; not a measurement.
{"material": "amorphous SiO₂/largely crystalline HfO₂ with an oxide layer of 75% Dy and 25% Sc", "family": "dipole layers between amorphous silica and largely crystalline hafnia", "design": {"dopant": "Sc", "codopant": "Dy", "share": 75}, "added_cations_1e14_per_cm2": {"Dy": 5.44, "Sc": 1.81}, "method": "Learned potentials made this structure. NEP89 quenched the two films, and PET-MAD relaxed them, and then, with every mass set to 25 u, melted the middle of the stack at 5000 K, held it at 3200 K for 4.5 ps, cooled it to 1400 K in 9 ps and then to 100 K, and relaxed it. r²SCAN in our DFT code at 500 eV (PAW, Γ point, dipole correction) then relaxed it for up to 12 steps, towards 0.12 eV/Å. Atoms tagged 0 stayed where the potentials put them, and those tagged 2 moved as one body. The undoped stacks' and crystalline oxides' values were calculated beforehand in our DFT code, with the same PAW files. A threshold shift is the vacuum step of a blank, which is the same stack with a layer of HfO₂, less this stack's. The learned potential is poor for open 4f shells, so it melted Y in place of Dy, and only the DFT relaxation tells the two apart. There Dy is trivalent, with its 4f electrons held in the core, so their levels are left out of the gap.", "check_against_measurements": "This method missed its check: for six elements, differences between mean shifts were 0.32 V off, where 0.25 was allowed and predicting no change gives 0.44. That supports a large change's direction, and not its size. The other quantities are unchecked. Measured with Dy alone, in other stacks: about −0.25 V from a 1 nm cap, of which an unknown share reached the interface (Van Elshocht et al., Journal of Vacuum Science and Technology B 27, 209, 2009). Measured with Sc alone, in other stacks: −0.05 V for a whole film of its oxide, with fixed charge taken out (Adachi et al., ECS Transactions 11(4), 157, 2007).", "limits": "There is no silicon channel, gate metal or fixed charge, and the layer was put at the interface by hand. The potentials have no explicit long-range electrostatics. PET-MAD's energies favour large dipoles more than r²SCAN's do, so it probably exaggerates differences between layers. The slab's free faces can set its gap. The melt's height is fixed by an assumed volume for each oxide, which the added thickness mostly repeats.", "note": "This is one small glass. Its step scatters from glass to glass by 0.6 to 1.2 V, depending on the layer, so only the mean of many is a prediction. A state's shares are as our DFT code divides it among the atoms, and another division would give other shares.", "caution": "Some of these results are doubtful; see the notes after them.", "zero_of_the_shifts": "The blank only adds HfO₂ to HfO₂, which should shift nothing, yet its vacuum step lies 0.26 ± 0.05 V from that of the stack with no layer, for an unknown cause. So the zero of these shifts is unsure by about that much, and those from the blank were mostly more negative than the measured ones.", "threshold_shift_of_all_cells_V": {"mean": -0.432, "standard_error": 0.078, "cells": 127, "mean_from_the_stack_with_no_layer": -0.169}, "r2SCAN": {"vacuum_step_hafnia_less_silica_eV": -2.037, "slab_gap_eV": 4.183, "highest_filled_state_shares": {"O": 0.95, "Si": 0.02, "Hf": 0.02, "Dy": 0.01, "Sc": 0.0}, "lowest_empty_state_shares": {"O": 0.39, "Si": 0.0, "Hf": 0.6, "Dy": 0.0, "Sc": 0.0}, "threshold_shift_V": 1.038, "largest_force_left_eV_per_angstrom": 0.589, "dopants": {"Dy": {"effective_coordination_number": 5.25, "oxygen_bond_angstrom": 2.247, "share_of_its_oxygens_on_Si": 0.4, "share_of_its_oxygens_on_Hf": 0.6}, "Sc": {"effective_coordination_number": 4.66, "oxygen_bond_angstrom": 2.073, "share_of_its_oxygens_on_Si": 0.56, "share_of_its_oxygens_on_Hf": 0.44}}, "Si_O_Si_bridges": 41, "oxygens_on_one_Si": 14, "O_O_bonds": 0}, "structure_from_the_learned_potentials": {"cell_angstrom": [10.5, 10.5, 29.0], "elements": "O O Si Si Si Si O Si O O O Si O O O O O O O O Si Si Si Si O O O O O O O Si O O O O O O Si O Si O O O Si Si Si Si O O Si Si Si O O O Si O O O O O O Si Si Si O O O O O O Hf O O O Hf O Hf O O Hf Hf O Hf O O O O Hf O Hf Hf O O O O O O O O O O O O O O O O Hf O O Hf Hf O Hf O O O O Hf Hf Hf O Hf Hf Hf Hf O O O O O O Hf O O O O Hf Hf O O Hf Dy Dy Dy Sc Dy O O O O O O O O Dy Dy O O O Sc O", "tags": "01000011111001110101001001000010001001101101101111101111101100010011000011211122222122212221112211222121211111121222211212121221121122211211212111111111111111111111", "positions_angstrom": [[1.488, 1.186, 6.949], [3.491, 1.089, 10.244], [5.208, 3.607, 6.293], [2.001, 6.512, 8.514], [0.108, 1.765, 7.644], [2.524, 10.424, 6.723], [10.01, 0.198, 11.366], [7.262, 9.83, 14.134], [0.72, 4.165, 12.52], [1.989, 2.985, 14.56], [7.445, 0.866, 14.615], [10.142, 4.735, 7.944], [2.964, 9.984, 8.242], [7.502, 8.621, 10.849], [3.47, 10.065, 12.382], [9.47, 0.261, 20.036], [0.076, 7.246, 5.15], [9.782, 7.51, 11.64], [6.92, 10.474, 6.162], [5.991, 9.592, 13.149], [5.449, 0.636, 6.496], [6.545, 5.991, 6.435], [0.987, 2.787, 13.254], [3.738, 6.014, 6.158], [5.057, 3.62, 7.91], [6.719, 3.774, 9.808], [7.717, 6.801, 5.679], [5.443, 2.107, 5.816], [2.614, 6.814, 5.326], [1.752, 9.341, 5.792], [2.091, 6.938, 10.062], [5.653, 4.68, 8.973], [9.348, 0.839, 7.134], [1.266, 7.563, 7.518], [5.386, 9.711, 9.929], [9.539, 5.99, 7.123], [3.376, 6.123, 7.743], [7.516, 7.037, 13.037], [8.22, 3.98, 10.379], [9.103, 8.836, 6.265], [4.544, 8.938, 12.879], [10.401, 1.617, 9.244], [10.342, 3.314, 7.163], [7.764, 0.682, 10.077], [7.276, 5.442, 12.848], [9.23, 7.217, 6.079], [3.319, 1.142, 11.882], [3.498, 9.764, 15.467], [4.768, 5.484, 10.106], [9.155, 4.497, 9.189], [9.28, 1.227, 10.409], [4.172, 0.146, 9.121], [4.52, 6.037, 11.618], [8.131, 5.106, 11.524], [8.876, 2.673, 11.067], [4.622, 7.641, 11.917], [8.386, 8.077, 12.084], [7.96, 9.428, 8.359], [1.752, 1.543, 12.355], [8.555, 9.315, 13.252], [6.523, 4.466, 5.867], [3.907, 4.44, 5.73], [3.986, 0.092, 5.976], [7.071, 9.739, 9.746], [1.427, 7.761, 5.901], [8.323, 10.082, 6.932], [7.645, 4.483, 14.064], [5.649, 5.26, 12.577], [5.176, 6.732, 5.968], [1.083, 5.178, 8.554], [6.45, 5.825, 8.086], [5.37, 0.556, 8.115], [2.422, 4.362, 18.607], [0.781, 0.57, 18.051], [7.63, 4.255, 22.028], [9.43, 3.2, 16.415], [4.353, 1.883, 19.611], [3.818, 6.006, 18.008], [7.631, 8.036, 23.407], [0.635, 6.789, 21.825], [4.13, 4.261, 22.037], [5.881, 5.371, 22.311], [4.129, 8.039, 23.413], [9.342, 5.771, 20.119], [5.881, 0.127, 22.32], [0.63, 4.26, 22.037], [9.38, 1.49, 23.8], [3.989, 3.294, 18.06], [2.379, 1.495, 23.807], [4.13, 2.791, 23.431], [5.881, 1.492, 23.797], [9.524, 9.869, 17.98], [7.485, 6.654, 19.687], [9.314, 2.852, 19.502], [2.381, 9.187, 23.844], [2.38, 3.939, 23.85], [2.441, 2.899, 20.043], [0.704, 8.529, 17.946], [9.377, 3.935, 23.849], [0.633, 9.514, 22.027], [4.123, 1.542, 21.844], [2.749, 8.236, 19.651], [2.379, 6.744, 23.791], [4.293, 4.865, 15.582], [7.629, 1.537, 21.842], [7.786, 0.514, 17.89], [8.471, 8.102, 18.328], [5.86, 5.506, 20.158], [1.972, 10.311, 15.284], [3.903, 6.746, 16.097], [0.965, 3.049, 17.993], [4.118, 6.79, 21.827], [2.457, 9.775, 18.459], [0.632, 8.037, 23.412], [5.882, 9.183, 23.839], [2.38, 0.133, 22.325], [7.63, 9.51, 22.021], [1.982, 6.655, 15.788], [5.944, 7.935, 19.355], [4.129, 9.514, 22.027], [0.541, 7.978, 15.654], [0.63, 2.79, 23.432], [0.719, 1.787, 19.735], [9.382, 6.74, 23.779], [7.594, 1.485, 19.695], [9.38, 5.371, 22.311], [2.38, 5.377, 22.316], [4.303, 6.97, 19.761], [5.895, 0.519, 20.254], [5.884, 3.937, 23.85], [10.251, 1.924, 13.99], [2.202, 0.33, 20.2], [5.879, 6.743, 23.778], [0.632, 1.542, 21.845], [7.63, 2.788, 23.428], [2.456, 5.624, 20.2], [9.403, 6.888, 15.707], [9.379, 9.18, 23.837], [3.951, 8.501, 14.395], [7.728, 7.415, 16.534], [9.382, 0.127, 22.32], [3.984, 0.568, 18.216], [7.629, 6.784, 21.823], [9.583, 4.301, 18.123], [3.885, 3.899, 13.747], [0.801, 1.805, 16.099], [1.063, 6.348, 11.911], [6.274, 0.851, 16.41], [5.76, 4.378, 17.354], [6.581, 2.762, 16.157], [4.616, 0.389, 15.452], [3.183, 5.507, 12.354], [7.821, 5.468, 17.946], [3.488, 8.809, 16.826], [6.224, 2.786, 19.101], [5.974, 6.59, 16.409], [4.298, 2.172, 12.565], [0.283, 10.191, 13.207], [0.738, 7.03, 19.618], [0.852, 8.137, 13.713], [9.896, 9.86, 16.019], [7.064, 9.07, 15.57], [8.198, 2.811, 14.889], [0.68, 5.499, 18.113]]}, "structure_after_r2SCAN": {"cell_angstrom": [10.5, 10.5, 29.0], "elements": "O O Si Si Si Si O Si O O O Si O O O O O O O O Si Si Si Si O O O O O O O Si O O O O O O Si O Si O O O Si Si Si Si O O Si Si Si O O O Si O O O O O O Si Si Si O O O O O O Hf O O O Hf O Hf O O Hf Hf O Hf O O O O Hf O Hf Hf O O O O O O O O O O O O O O O O Hf O O Hf Hf O Hf O O O O Hf Hf Hf O Hf Hf Hf Hf O O O O O O Hf O O O O Hf Hf O O Hf Dy Dy Dy Sc Dy O O O O O O O O Dy Dy O O O Sc O", "tags": "01000011111001110101001001000010001001101101101111101111101100010011000011211122222122212221112211222121211111121222211212121221121122211211212111111111111111111111", "positions_angstrom": [[1.488, 1.186, 6.949], [3.517, 1.168, 10.162], [5.208, 3.607, 6.293], [2.001, 6.512, 8.514], [0.108, 1.765, 7.644], [2.524, 10.424, 6.723], [9.962, 0.214, 11.28], [7.444, 10.022, 13.985], [0.908, 4.291, 12.314], [2.25, 3.14, 14.337], [7.816, 1.039, 14.314], [10.142, 4.735, 7.944], [2.964, 9.984, 8.242], [7.606, 8.664, 10.803], [3.664, 10.14, 12.264], [10.141, 0.553, 19.774], [0.076, 7.246, 5.15], [9.901, 7.536, 11.624], [6.92, 10.474, 6.162], [6.24, 9.747, 12.932], [5.449, 0.636, 6.496], [6.545, 5.991, 6.435], [1.205, 2.94, 13.065], [3.738, 6.014, 6.158], [5.057, 3.62, 7.91], [6.711, 3.808, 9.85], [7.717, 6.801, 5.679], [5.443, 2.107, 5.816], [2.614, 6.814, 5.326], [1.752, 9.341, 5.792], [2.158, 6.986, 10.035], [5.653, 4.68, 8.973], [9.348, 0.839, 7.134], [1.266, 7.563, 7.518], [5.4, 9.73, 9.948], [9.539, 5.99, 7.123], [3.376, 6.123, 7.743], [7.621, 7.116, 12.986], [8.228, 4.013, 10.369], [9.103, 8.836, 6.265], [4.812, 9.056, 12.644], [10.39, 1.661, 9.237], [10.342, 3.314, 7.163], [7.728, 0.749, 10.016], [7.409, 5.53, 12.799], [9.23, 7.217, 6.079], [3.448, 1.206, 11.792], [4.139, 9.8, 15.334], [4.75, 5.489, 10.075], [9.124, 4.479, 9.144], [9.244, 1.275, 10.361], [4.172, 0.146, 9.121], [4.642, 6.132, 11.555], [8.234, 5.182, 11.467], [8.864, 2.702, 11.065], [4.832, 7.737, 11.725], [8.504, 8.127, 12.029], [7.96, 9.428, 8.359], [1.884, 1.6, 12.254], [8.714, 9.333, 13.2], [6.523, 4.466, 5.867], [3.907, 4.44, 5.73], [3.986, 0.092, 5.976], [7.09, 9.773, 9.73], [1.427, 7.761, 5.901], [8.323, 10.082, 6.932], [7.791, 4.549, 13.988], [5.793, 5.35, 12.484], [5.176, 6.732, 5.968], [1.083, 5.178, 8.554], [6.45, 5.825, 8.086], [5.37, 0.556, 8.115], [3.063, 4.598, 18.304], [1.388, 0.834, 17.837], [8.34, 4.558, 21.71], [9.867, 3.425, 16.234], [4.954, 2.083, 19.325], [4.467, 6.161, 17.705], [8.341, 8.339, 23.089], [1.346, 7.092, 21.508], [4.841, 4.564, 21.72], [6.591, 5.674, 21.993], [4.839, 8.342, 23.095], [10.049, 5.97, 19.813], [6.591, 0.43, 22.002], [1.341, 4.563, 21.719], [10.09, 1.793, 23.482], [4.599, 3.461, 17.806], [3.09, 1.798, 23.489], [4.84, 3.094, 23.113], [6.591, 1.795, 23.479], [10.116, 10.148, 17.81], [8.234, 6.869, 19.401], [9.965, 3.121, 19.234], [3.091, 9.49, 23.526], [3.091, 4.242, 23.532], [3.059, 3.221, 19.789], [1.314, 8.83, 17.693], [10.087, 4.238, 23.531], [1.344, 9.817, 21.709], [4.833, 1.845, 21.526], [3.465, 8.533, 19.254], [3.089, 7.048, 23.473], [4.657, 4.911, 15.439], [8.339, 1.84, 21.524], [8.357, 0.727, 17.676], [9.19, 8.378, 18.292], [6.527, 5.863, 19.91], [2.609, 10.263, 15.63], [4.448, 6.843, 15.769], [1.559, 3.318, 17.705], [4.829, 7.093, 21.509], [3.124, 10.052, 18.016], [1.343, 8.34, 23.094], [6.593, 9.486, 23.521], [3.091, 0.436, 22.007], [8.341, 9.813, 21.703], [2.483, 6.956, 15.569], [6.689, 7.91, 18.438], [4.839, 9.817, 21.71], [1.074, 8.304, 15.523], [1.341, 3.093, 23.114], [1.375, 2.079, 19.441], [10.092, 7.043, 23.461], [8.225, 1.813, 19.401], [10.091, 5.674, 21.993], [3.09, 5.68, 21.998], [4.988, 7.234, 19.343], [6.565, 0.763, 19.951], [6.594, 4.24, 23.532], [10.469, 2.142, 13.838], [3.03, 0.669, 19.802], [6.589, 7.046, 23.46], [1.342, 1.845, 21.527], [8.341, 3.091, 23.11], [3.179, 5.942, 19.87], [9.751, 7.465, 15.721], [10.09, 9.483, 23.519], [4.363, 8.571, 14.196], [8.002, 7.746, 16.522], [10.092, 0.43, 22.002], [4.821, 0.758, 17.831], [8.339, 7.086, 21.506], [10.209, 4.578, 17.855], [4.17, 3.975, 13.605], [1.116, 2.008, 15.909], [1.234, 6.492, 11.892], [6.58, 0.923, 16.398], [6.353, 4.566, 17.052], [7.01, 2.797, 16.05], [5.119, 0.508, 15.089], [3.352, 5.677, 12.415], [8.419, 5.709, 17.689], [4.395, 8.866, 16.672], [6.828, 3.1, 18.916], [6.512, 6.643, 15.917], [4.453, 2.226, 12.44], [0.231, 10.425, 13.147], [1.422, 7.311, 19.299], [1.173, 8.503, 13.575], [10.446, 10.378, 15.805], [7.298, 9.381, 15.502], [8.541, 2.9, 14.727], [1.327, 5.766, 17.825]]}, "notes_on_the_results": {"known_limit": "Where our DFT code holds a lanthanide's 4f shell in the core, it uses pslibrary's PAW files with an added f projector. That projector was set by agreement with VASP, so a repeat in VASP isn't wholly independent. "}, "run_times": ["melt and quench of 2 cells with the learned potential PET-MAD, 64 runs (164 atoms): 2,870 to 5,125 s each on 4 vCPUs (AMD EPYC).", "r²SCAN relaxation in our DFT code, 128 runs (164 atoms): 122 to 1,159 s each on 16 vCPUs (AMD EPYC, Intel Xeon).", "HSE06 single point in our DFT code, 4 runs (164 atoms): 461 to 818 s each on 16 vCPUs (AMD EPYC, Intel Xeon)."]}